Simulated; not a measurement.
{"series": "Fe through openings in monolayer 1T-HfSe₂", "what_changes": "the opening", "about": "These values are gathered from the members' own records, and the series may have further members that aren't given here. A pair of members is compared in the methods that have both. The methods disagree on it if two put it in opposite orders, each by more than any stated margin, and it's otherwise too close to tell if one is within that margin. Signs are counted likewise. A percentage is null where the mean size is within the margin. Agreement between methods doesn't show that they're right.", "quantities": [{"quantity": "the barrier for one neutral atom to pass through, from where it lands on the upper face (0 where it falls into the opening; a low one can hide a deep trap, as it leaves out the energy to get away), in eV", "methods_and_checks": ["Plane-wave PAW DFT in our DFT code, on a neutral, free-standing sheet. r²SCAN+rVV10 (in TaS₂ and NbS₂, rev-vdW-DF2) relaxed the minima and paths, which the learned potential PET-MAD-S 1.6 proposed, and the other functionals are single points at its structures. The barriers are unchecked, as we found no measured one for a metal's passage through a known opening. Against related measurements, mostly on supported sheets or bulk crystals, r²SCAN+rVV10 missed two of our marks. Taking a top under the free atom's energy plus 0.3 eV as passable, it gave 4 of 5 reported outcomes (3 of them inferred with DFT's help), but not the only one that was blocked, Au at bilayer silica. For K on graphene it gave a binding 46% (0.46 eV) stronger, and a height just over 7% lower, than those on graphite, against marks of 25% and 7%. It met our marks on 6 bond lengths in graphene's holes (1.2% off on average; 4 are EXAFS fits of N-doped carbon powders) and on adatoms' sites and magnetism (5 of 6 right, but not Co's site). The search can miss a lower path or minimum. A second one, with other random starts and twice the effort, moved 5 of 58 random cases' barriers by over 0.1 eV: one down by 0.4 eV (53%), and four up by 8 to 14%. Another learned potential led DFT to a barrier over 0.1 eV lower in 2 of 27 (by 4 to 5%), and to such a deeper minimum in 1 of 28 (by 7% of its binding). Cells about twice as large moved 10 barriers by 0.05 eV on average (1.5% of their mean, but 45% of the smallest), and their binding energies by up to 7%, though the cases that depend most on the k-mesh weren't among them. In 4 cases VASP, on the same structures, differed by up to 0.02 eV in the barrier (at most 8%) and up to 0.13 eV in the binding energy (29% of that one)."], "members": [{"member": "no defect", "r²SCAN+rVV10": 2.22, "HSE06+rVV10": 2.41, "rev-vdW-DF2": 1.93, "RPBE": 2.02}, {"member": "one Se vacancy in the upper face", "note": "From above the atom can stop at a height of 1.8 Å, but a way that never rises more than 0.1 eV above that leads on to a minimum that is 0.06 eV lower, in r²SCAN+rVV10 on the coarser k-mesh. So that minimum is taken as the landing. In r²SCAN+rVV10 the cell's moment is 2 μB at the upper landing and 4 at the top, so the barrier assumes that the spin changes freely on the way.", "r²SCAN+rVV10": 0.82, "HSE06+rVV10": 1.21, "rev-vdW-DF2": 0.62, "RPBE": 0.77}, {"member": "two Se vacancies, one in each face and as close as they can be", "note": "In r²SCAN+rVV10 the cell's moment is 0 μB at the upper landing and 2 at the top, so the barrier assumes that the spin changes freely on the way. ", "r²SCAN+rVV10": 1.18, "HSE06+rVV10": 1.14, "rev-vdW-DF2": 0.88, "RPBE": 1.07}], "agreement": {"margin": 0.1, "all methods": {"on_each_member's_sign": {"agree": 3, "disagree": 0}, "on_each_pair's_order": {"disagree": 0, "too_close_to_tell": 1}}, "HSE06+rVV10 against r²SCAN+rVV10": {"on_each_member's_sign": {"agree": 3, "disagree": 0}, "on_each_pair's_order": {"disagree": 0, "too_close_to_tell": 1}, "mean_difference": 0.18, "mean_absolute_difference_as_percent_of_the_mean_size": 14.7, "mean_absolute_difference_in_changes_between_members_as_percent_of_their_mean_size": 30.7}, "rev-vdW-DF2 against r²SCAN+rVV10": {"on_each_member's_sign": {"agree": 3, "disagree": 0}, "on_each_pair's_order": {"agree": 3, "disagree": 0}, "mean_difference": -0.263, "mean_absolute_difference_as_percent_of_the_mean_size": 18.7, "mean_absolute_difference_in_changes_between_members_as_percent_of_their_mean_size": 7.1}, "RPBE against r²SCAN+rVV10": {"on_each_member's_sign": {"agree": 3, "disagree": 0}, "on_each_pair's_order": {"agree": 3, "disagree": 0}, "mean_difference": -0.12, "mean_absolute_difference_as_percent_of_the_mean_size": 8.5, "mean_absolute_difference_in_changes_between_members_as_percent_of_their_mean_size": 10.7}}}, {"quantity": "the atom's binding energy in the deepest minimum that was found at the opening with the sheet's atoms in their places, from the free atom (positive where it binds), in eV", "methods_and_checks": ["Plane-wave PAW DFT in our DFT code, on a neutral, free-standing sheet. r²SCAN+rVV10 (in TaS₂ and NbS₂, rev-vdW-DF2) relaxed the minima and paths, which the learned potential PET-MAD-S 1.6 proposed, and the other functionals are single points at its structures. The barriers are unchecked, as we found no measured one for a metal's passage through a known opening. Against related measurements, mostly on supported sheets or bulk crystals, r²SCAN+rVV10 missed two of our marks. Taking a top under the free atom's energy plus 0.3 eV as passable, it gave 4 of 5 reported outcomes (3 of them inferred with DFT's help), but not the only one that was blocked, Au at bilayer silica. For K on graphene it gave a binding 46% (0.46 eV) stronger, and a height just over 7% lower, than those on graphite, against marks of 25% and 7%. It met our marks on 6 bond lengths in graphene's holes (1.2% off on average; 4 are EXAFS fits of N-doped carbon powders) and on adatoms' sites and magnetism (5 of 6 right, but not Co's site). The search can miss a lower path or minimum. A second one, with other random starts and twice the effort, moved 5 of 58 random cases' barriers by over 0.1 eV: one down by 0.4 eV (53%), and four up by 8 to 14%. Another learned potential led DFT to a barrier over 0.1 eV lower in 2 of 27 (by 4 to 5%), and to such a deeper minimum in 1 of 28 (by 7% of its binding). Cells about twice as large moved 10 barriers by 0.05 eV on average (1.5% of their mean, but 45% of the smallest), and their binding energies by up to 7%, though the cases that depend most on the k-mesh weren't among them. In 4 cases VASP, on the same structures, differed by up to 0.02 eV in the barrier (at most 8%) and up to 0.13 eV in the binding energy (29% of that one)."], "members": [{"member": "no defect", "r²SCAN+rVV10": 3.36, "HSE06+rVV10": 2.55, "rev-vdW-DF2": 3.67, "RPBE": 2.99}, {"member": "one Se vacancy in the upper face", "r²SCAN+rVV10": 3.76, "HSE06+rVV10": 2.88, "rev-vdW-DF2": 3.91, "RPBE": 3.25}, {"member": "two Se vacancies, one in each face and as close as they can be", "r²SCAN+rVV10": 4.19, "HSE06+rVV10": 3.39, "rev-vdW-DF2": 4.21, "RPBE": 3.56}], "agreement": {"margin": 0.1, "all methods": {"on_each_member's_sign": {"agree": 3, "disagree": 0}, "on_each_pair's_order": {"agree": 3, "disagree": 0}}, "HSE06+rVV10 against r²SCAN+rVV10": {"on_each_member's_sign": {"agree": 3, "disagree": 0}, "on_each_pair's_order": {"agree": 3, "disagree": 0}, "mean_difference": -0.83, "mean_absolute_difference_as_percent_of_the_mean_size": 22.0, "mean_absolute_difference_in_changes_between_members_as_percent_of_their_mean_size": 9.6}, "rev-vdW-DF2 against r²SCAN+rVV10": {"on_each_member's_sign": {"agree": 3, "disagree": 0}, "on_each_pair's_order": {"agree": 3, "disagree": 0}, "mean_difference": 0.16, "mean_absolute_difference_as_percent_of_the_mean_size": 4.2, "mean_absolute_difference_in_changes_between_members_as_percent_of_their_mean_size": 34.9}, "RPBE against r²SCAN+rVV10": {"on_each_member's_sign": {"agree": 3, "disagree": 0}, "on_each_pair's_order": {"agree": 3, "disagree": 0}, "mean_difference": -0.503, "mean_absolute_difference_as_percent_of_the_mean_size": 13.4, "mean_absolute_difference_in_changes_between_members_as_percent_of_their_mean_size": 31.3}}}]}